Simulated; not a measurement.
{"formula": "CdGeN2", "space_group": "I-42d", "property": "point defect", "of": {"defect": "N on Cd's site"}, "method": {"name": "DD-RSH-CAM supercell at one k-point, with the atoms held where r²SCAN left them after a search in PBEsol, and corrected for its size", "program": "VASP 6.6.1, with our DFT code for the band gap and the permittivities, and pydefect 0.10.1 for the correction"}, "notes": ["Charges from +3 to −3 were calculated, in a supercell of 64 atoms whose images lie 9.8 Å apart. There, at one mean-value k-point, away from Γ, VASP relaxed 27 defect structures with PBEsol, and then, with r²SCAN, the best at each charge that the defect held. A relaxation stops, often at its first step in the second functional, once it is predicted to gain under 4 meV more in the first or 8 meV in the second, and that gain is counted. One that runs out of steps may have up to 50 meV left. The size correction (after Kumagai and Oba) uses a static permittivity of 11.3 to 12.5 by axis.", "Each charge's spin was chosen at a k-point that splits degenerate levels, and in PBEsol unless another came close there, so a higher one may be the true one. Only the nearest neighbours are listed, so longer bonds may be left out.", "The remaining notes are on the crystal's structure and ground state.", "The gap in r²SCAN is typically 20 to 30% too narrow, by our tests."], "caution": "Some of these results are doubtful; see the notes after them.", "structure": {"cell": {"a": 4.92, "c": 8.624}, "sites": [["Cd", "4a", 0, 0, 0], ["Ge", "4b", 0, 0, 0.5], ["N", "8d", 0.3186, 0.25, 0.125]], "relaxed_in": "r²SCAN", "starting_structure": "a calculated one from the Materials Project"}, "values": {"host_band_gap_eV": 2.24, "stable_charges": null, "transition_levels": [{"charges": "+3/+2", "above_valence_band_eV": null, "below_conduction_band_eV": null}, {"charges": "+2/+1", "above_valence_band_eV": null, "below_conduction_band_eV": null}, {"charges": "+1/0", "above_valence_band_eV": null, "below_conduction_band_eV": null}, {"charges": "0/-1", "above_valence_band_eV": null, "below_conduction_band_eV": null}]}, "ground_state": {"method": "r²SCAN", "program": "our DFT code", "energy_above_hull_meV_per_atom": 10, "magnetic_order": "none"}, "notes_on_the_results": {"notes": ["VASP then ran DD-RSH-CAM on five of the defect's structures and on the perfect cell, with the atoms held. Those are the states that were stable in r²SCAN or might become so, and the hybrid hasn't tested any other charge. The valence-band top is the perfect cell's highest level, moved by r²SCAN's step from its k-point to the true top, and the gap of 2.2 eV is DD-RSH-CAM's by our DFT code. DD-RSH-CAM's share of exact exchange falls from 100% at short range to 16% at long range, which is the inverse of the crystal's electronic permittivity, and is half way between at 0.3 Å.", "The study in r²SCAN has these doubts. A separate search, for the crystal's doping limits, found this defect lower, with a formation energy at the valence-band top of 3.55 eV at a charge of +1. So which charges are stable isn't settled, nor is any level or energy that this undercuts. The hybrid ran only on its structures, so a level beside a charge of +3, +2, +1 and 0 isn't settled here either.", "As the Fermi level rises through the gap, the defect's charge seems to go from +3 to +2, then +1, then 0, then −1. (+3/+2) isn't settled, and came out 0.88 eV above the valence-band top and 1.36 eV below the conduction-band bottom. (+2/+1) isn't settled, and came out 0.95 eV above the valence-band top and 1.29 eV below the conduction-band bottom. (+1/0) isn't settled, and came out 1.52 eV above the valence-band top and 0.73 eV below the conduction-band bottom. (0/−1) isn't settled, and came out 2.24 eV above the valence-band top and 0.00 eV below the conduction-band bottom.", "Counting from the valence-band top, the study from r²SCAN's energies, in HSE06's gap of 2.0 eV, has (+3/+2) at 0.56 eV; (+2/+1) at 0.59 eV; (+1/0) at 1.32 eV. That puts (+3/+2) 1.46 eV, (+2/+1) 1.43 eV and (+1/0) 0.70 eV below HSE06's conduction-band bottom. Not all of that study's levels are settled.", "At a charge of +3, it has 2 N at 1.19 Å, where Cd had 4 N at 2.27 Å (of which 2 N are now 3.02 to 3.11 Å away), and lies 1.1 Å off the site, and one N atom has moved 0.7 Å towards the defect's site. At a charge of +2, with one unpaired electron and 76% of the atoms' spin on one N, it has 2 N at 1.34 Å, where Cd had 4 N at 2.27 Å (of which 2 N are now 3.09 to 3.30 Å away), and lies 1.1 Å off the site. At a charge of +1, it has 2 N at 1.33 Å, where Cd had 4 N at 2.27 Å (of which 2 N are now 2.99 to 3.42 Å away), and lies 1.3 Å off the site. At a charge of 0, with one unpaired electron and 68% of the atoms' spin on one N, it has 1 N at 1.23 Å, where Cd had 4 N at 2.27 Å (of which 3 N are now 2.53 to 2.97 Å away), and lies 0.9 Å off the site. At a charge of −1, with two unpaired electrons and 76% of the atoms' spin on one N, it has 1 N at 1.36 Å, where Cd had 4 N at 2.27 Å (of which 3 N are now 2.72 to 3.05 Å away), and lies 1.0 Å off the site.", "At a charge of 0, DD-RSH-CAM leaves a force of 2.2 eV/Å, net of any in the perfect cell, on an atom, so that state might gain up to some tenths of an eV by relaxing.", "Not every starting structure settled in the search for a distortion that traps an electron at a charge of +3, so a lower state at a charge of +2 may have been missed.", "The remaining notes are on the crystal's structure and ground state.", "The crystal lies 10 meV per atom above another structure of this formula, one from the Materials Project in space group Pna2_1."], "on_the_method": {"known_error": "This sort of defect wasn't checked systematically, but donors' levels deeper than 0.1 eV were 0.4 eV from measured ones on average, and anion vacancies' 0.2 eV."}}, "run_times": {"this_property": ["Our DFT code, r²SCAN DFPT permittivity and Born charges with their ground state (8 atoms, 200 k-points, 600-point k-mesh for the density and further k-points of its own for the field's response): 39 s on 16 vCPUs (AMD EPYC).", "Our DFT code, RPA@r²SCAN dielectric matrix at one q-point with its ground state (8 atoms, 9 k-points, 937 empty bands, 150 eV screening cutoff): 12 s on 16 vCPUs (Intel Xeon).", "Our DFT code, DD-RSH-CAM single point (8 atoms, 128 k-points): 22 s on 16 vCPUs (Intel Xeon).", "Our DFT code, DD-RSH-CAM's screened stand-in single point with band energies (8 atoms, 128 k-points, bands at 1 k-point): 41 s on 16 vCPUs (Intel Xeon).", "Our DFT code, r²SCAN single point (8 atoms, 5×5×5 k-mesh): 8 s on 4 vCPUs (AMD EPYC).", "Our DFT code, HSE06 single point with band energies (8 atoms, 128 k-points, bands at 1 k-point): 18 s on 16 vCPUs (AMD EPYC).", "Our DFT code, r²SCAN single point with band energies (8 atoms, 6×6×6 k-mesh, bands at 4 k-points): 10 s on 4 vCPUs (AMD EPYC).", "Our DFT code, r²SCAN DFPT Γ-point phonons, permittivity and Born charges with their ground state (8 atoms, 200 k-points, 600-point k-mesh for the density and further k-points of its own for the field's response): 42 s on 16 vCPUs (AMD EPYC).", "pydefect, finite-size charge corrections, 34 runs: 2 to 3 s each on 4 vCPUs, summing to 80 s.", "Its runs, timed or not, include those on the perfect crystal, and the semilocal search for the defect's structures."]}}